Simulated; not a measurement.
{"formula": "FrCrV2O7", "space_group": "P2/c", "property": "magnetic ground state among collinear orders", "method": {"name": "r²SCAN+U (U = 1 eV on Cr and 1 eV on V)", "program": "dft", "known_error": "On oxides and halides with a U in our tests, it told rightly whether a magnet has a net moment or is an antiferromagnet in 158 of 184, missed measured ordered moments by 0.3 μB on average, and gave an order to 10 of 11 that really have none."}, "notes": ["The moments are spins alone, and a site's is that within a sphere whose radius is about 0.4 of its atom's shortest bond.", "A label such as O3 counts that element's sites, in the structure's order.", "The values with spin–orbit coupling rest on a further run, with no atom moved and the spins started along c. All the others leave it out.", "Nearly all the compounds of Fr from which the hull is built are copies of like elements' compounds, so a missing competing phase is likelier than usual.", "In our tests on oxides, the gap in r²SCAN with a U missed measured ones by 0.5 eV on average, and was about as often too wide as too narrow."], "caution": "Some of these results are doubtful; see the notes after them.", "values": {"magnetic_order": "ferromagnetic", "kind_of_order_is_decided_in_this_method": false, "net_moment_μB_per_formula_unit": 3.0, "magnetisation_T": 0.23, "site_moments_μB": {"Cr": 2.38, "V": 0.07, "O3": -0.04}, "with_spin_orbit": {"sizes_of_spin_moments_μB": {"Cr": 2.38}, "net_spin_moment_μB_per_formula_unit": 3.0}, "without_it_on_the_same_k_points": {"sizes_of_spin_moments_μB": {"Cr": 2.38}, "net_spin_moment_μB_per_formula_unit": 3.0}, "list_of_orders": [{"order": "parallel spins", "energy_meV_per_magnetic_atom": 0}, {"order": "spins opposed in none of the Cr–Cr pairs at 3.45 Å, none at 4.90 Å and all at 9.05 Å", "energy_meV_per_magnetic_atom": 0.0}, {"order": "spins opposed in none of the Cr–Cr pairs at 3.45 Å, half at 4.90 Å and none at 9.05 Å", "energy_meV_per_magnetic_atom": 1.8}, {"order": "spins opposed in half of the Cr–Cr pairs at 3.45 Å, none at 4.90 Å and all at 9.05 Å", "energy_meV_per_magnetic_atom": 2.6}, {"order": "spins opposed in all of the Cr–Cr pairs at 3.45 Å, all at 4.90 Å and all at 9.05 Å", "energy_meV_per_magnetic_atom": 4.4}]}, "structure": {"cell": {"a": 9.052, "b": 4.899, "c": 6.906, "beta": 100.12}, "sites": [["Fr", "2e", 0, 0.3723, 0.25], ["Cr", "2b", 0.5, 0.5, 0], ["V", "4g", 0.3446, 0.0041, 0.1268], ["O", "2f", 0.5, 0.714, 0.25], ["O", "4g", 0.1804, 0.1202, 0.6287], ["O", "4g", 0.3131, 0.32, 0.0265], ["O", "4g", 0.398, 0.1586, 0.3906]], "relaxed_in": "r²SCAN+U (U = 1 eV on Cr and 1 eV on V)", "starting_structure": "a guess, made by putting other elements into another crystal's structure, with its cell estimated from like compounds, by learned potentials and a fit to DFT's volumes"}, "ground_state": {"method": "r²SCAN+U", "program": "dft", "energy_above_hull_meV_per_atom": 15}, "notes_on_the_results": {"notes": ["By their coarse meshes of k-points, the list's energies can be several meV off.", "The magnetic order is undecided, since the lowest states are too close to rank with confidence. One of them has opposed spins and no net moment, and the values are for another.", "This is the lowest state found from 14 collinear starts. The list's distances and energies, per Cr, are from rougher runs with fewer k-points, on the structure relaxed from parallel spins. With the full k-points, and relaxed only where that promised a gain, the best other state lies within 0.1 meV per Cr of it. In the rougher runs, an opposed order at +2.6 meV per Cr has a gap in r²SCAN+U that is 0.07 eV wider than parallel spins'. The list leaves out further states, from +2.6 up."]}}